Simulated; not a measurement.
{"formula": "Y2Si2O7", "space_group": "P2_1/m", "property": "surface energy and band edges", "of": {"face": "(0 1 1)", "termination": "O, with O at 0.40 Å beneath it as cut"}, "method": {"name": "r²SCAN on a slab, with HSE06 for the band edges that are marked so", "program": "dft", "known_error": "In our tests on ten faces, ionisation energies were on average 0.4 eV off in HSE06 and 0.8 in r²SCAN, and up to 1.1 and 1.7 too low (MgO), and seven faces' affinities 0.3 and 0.4 eV off on average, and up to 0.9 and 1.2; the surface energy is untested."}, "notes": ["The band edges are the crystal's own, and leave out the face's states in the gap.", "The cut isn't flat, but goes round some atoms.", "The cut breaks 11.2 Y–O (2.21 to 2.32 Å) bonds per nm², for the two new faces together.", "The slab is bare and stoichiometric. A learned potential (PET-OMat) chose its cut and starting positions, from which r²SCAN relaxed it, with its middle held. A reconstruction may have been missed.", "The remaining notes are on the crystal's structure and ground state.", "A real form can lie above another if it is made at high pressure or temperature. DFT can also misrank two forms, as r²SCAN puts rutile above anatase, and hcp Co above bcc.", "The gap in r²SCAN is typically 20 to 30% too narrow, by our tests."], "caution": "Some of these results are doubtful; see the notes after them.", "values": {"surface_energy_J_per_m2": 1.2, "ionisation_energy_eV": 8.1, "electron_affinity_eV": 2.1, "ionisation_energy_hse06_eV": 8.92, "electron_affinity_hse06_eV": 1.85, "gap_at_face_eV": 4.67, "filled_surface_states_above_valence_top_eV": 0.72, "empty_surface_states_below_conduction_bottom_eV": 0.6, "tensile_surface_stress_averaged_over_directions_N_per_m": 0.2, "outer_atoms_move_out_from_slab_middle_A": {"O": -0.12}}, "structure": {"cell": {"a": 5.039, "b": 8.074, "c": 7.342, "beta": 108.82}, "sites": [["Y", "4f", 0.2296, 0.0079, 0.2521], ["Si", "2e", 0.1532, 0.25, 0.5732], ["Si", "2e", 0.7131, 0.25, 0.1326], ["O", "2e", 0.4279, 0.25, 0.1856], ["O", "2e", 0.9288, 0.25, 0.6872], ["O", "2e", 0.9897, 0.25, 0.3354], ["O", "4f", 0.2173, 0.5847, 0.9663], ["O", "4f", 0.3305, 0.0805, 0.5934]], "relaxed_in": "r²SCAN", "starting_structure": "a calculated one from the Materials Project", "slab": {"atoms": 66, "thickness_A": 15.8, "surface_cell": {"a": 5.04, "b": 10.91, "gamma": 102.5}}}, "ground_state": {"method": "r²SCAN", "program": "dft", "energy_above_hull_meV_per_atom": 6, "magnetic_order": "none"}, "notes_on_the_results": {"notes": ["The surface stress isn't converged with thickness: a thinner slab gives 0.0 N/m.", "The remaining notes are on the crystal's structure and ground state.", "The crystal lies 6 meV per atom above another structure of this formula, a measured one (COD 2013549) in space group C2/m."]}, "run_times": {"this_property": ["The learned potential PET-OMat, first guess at the structure, which DFT may not use (22 atoms): 11 s on 4 vCPUs (AMD EPYC).", "The learned potential PET-OMat, screening and relaxations of candidate slabs, 4 runs: from 8 s (at most 128 atoms) to 10 min (at most 128 atoms, 14 faces) on 16 vCPUs, summing to 17 min.", "r²SCAN relaxation in a fixed cell, 8 runs (cell with vacuum): from 24 s (44 atoms, 8 k-points, 6 steps) to 1.8 min (198 atoms, 2 k-points, 7 steps) on 16 vCPUs (AMD EPYC), summing to 6.7 min.", "r²SCAN single point, 11 runs (cell with vacuum): from 10 s (44 atoms, 6 k-points) to 1.7 min (198 atoms, 6 k-points) on 16 vCPUs (AMD EPYC), summing to 7.1 min.", "r²SCAN single point, 4 runs: from 13 s (22 atoms, 40 k-points) to 24 s (44 atoms, 6 k-points, cell with vacuum) on 4 vCPUs (AMD EPYC), summing to 66 s.", "r²SCAN single point with band energies, 4 runs (cell with vacuum): from 36 s (66 atoms, 12 k-points, bands at 22 k-points) to 3.6 min (198 atoms, 6 k-points, bands at 10 k-points) on 16 vCPUs (AMD EPYC), summing to 8.0 min.", "r²SCAN single point with band energies, 2 runs (22 atoms, bands at 1 k-point): 8 s (36 k-points) and 12 s (24 k-points) on 4 vCPUs (AMD EPYC).", "HSE06 single point with band energies (22 atoms, 24 k-points, bands at 1 k-point): 21 s on 16 vCPUs (AMD EPYC).", "HSE06 single point, 2 runs (44 atoms, 6 k-points, cell with vacuum): 3.8 to 10 min each on 16 vCPUs (AMD EPYC).", "HSE06 single point, 2 runs (132 atoms, 2 k-points, cell with vacuum): 32 to 36 min each on 32 vCPUs (Intel Xeon).", "Together these used 51 vCPU-hours.", "These runs were for 4 cuts of its faces together."]}}